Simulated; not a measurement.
{"material": "amorphous As₄₁S₅₉", "family": "infrared chalcogenide glasses", "design": {"base": "As", "second": "S", "second_percent": 59, "third": null, "third_percent": 0, "fourth": null, "fourth_percent": 0}, "nominal_atomic_percent": {"As": 41.0, "S": 59.0}, "method": "One cell of this glass, which learned potentials quenched from the melt and DFT then relaxed. One cell's values scatter about the glass's. The melts were cooled under a load, which was chosen to bring six trial glasses near their measured densities. So fast a quench leaves more disorder than a real glass has, and the composition may really crystallise or unmix. VASP then calculated the cells in r²SCAN+rVV10 at one k-point, without spin. A cell counts as relaxed if no force is over 0.15 eV/Å. A learned potential proposes how the ions follow a strain or a field, and directions in which it slides are pinned. That can leave one cell's modulus a fifth too high. The moduli are Voigt's averages, an upper bound. Neighbours are counted within 0.4 Å of the sum of their covalent radii but not across four-membered rings, and their means are over the atoms. The mean bond length averages each kind of bond's median. The formation energy is from the elements' crystals and molecules, whose runs had their own cutoff and k-meshes, with no correction. The electrons' responses are plain r²SCAN's. The spectrum is of independent electrons on a finer mesh, with the empty bands raised by HSE06's shift. Tauc's line is fitted where α is 100,000 to 400,000 per cm. The index is at 1550 nm, from that spectrum alone. The index leaves out the defects' absorption, below the Tauc gap or under 0.25 eV in r²SCAN. A nearly gapless cell's index can be a fifth from the others'.", "check_against_measurements": {"summary": "Against measurements on chalcogenide films and glasses, this method's mean error, and its root-mean-square error in a change, were: density 3% low and 4% (32 cases, and 1 with no value); Young's modulus 14% low and 20% (32 cases); index 7% high and 11% (18 cases); dielectric constant κ 4% high and 24% (8 cases, and 2 with no value); Tauc gap 22% low and 29% (27 cases). Over amorphous materials of all sorts, they were 1% high and 2% for 50 bond lengths, and 1% high and 13% for 53 coordination numbers. Between like materials the Tauc gap did no better than predicting no change. There were too few cases to judge dielectric constant κ. No formation energy or thermal conductivity was compared.", "properties": {"density": {"bar": "met", "least_change_taken_as_resolved": "10%"}, "Young's modulus": {"bar": "missed, with an error in a change of 20%, against a bar of 13% and 44% for predicting no change", "least_change_taken_as_resolved": "22%"}, "refractive index": {"bar": "missed, with an error in a change of 11%, against a bar of 3.5% and 22% for predicting no change", "least_change_taken_as_resolved": "13%"}, "mean bond length": {"bar": "missed, with an error in a change of 2.7% among films, against a bar of 2% and 22% for predicting no change", "least_change_taken_as_resolved": "4%"}, "mean coordination number": {"bar": "missed, with an error in a change of 13% (15% among films), against a bar of 10% and 69% for predicting no change", "least_change_taken_as_resolved": "17%"}}, "failed": {"Tauc gap, between like materials": "an error in a change of 29%, against a bar of 9% and 24% for predicting no change"}}, "atoms_in_the_cell": {"As": 42, "S": 60}, "density_g_per_cm3": 3.184, "youngs_modulus_gpa": 14.158, "mean_coordination": 2.412, "mean_bond_length_angstrom": 2.287, "formation_energy_ev_per_atom": -0.079, "static_dielectric_constant": 8.712, "refractive_index": 2.47, "tauc_gap_ev": 2.241, "bulk_modulus_gpa": 12.428, "shear_modulus_gpa": 5.403, "electronic_dielectric_constant": 5.996, "hse06_gap_between_levels_at_gamma_ev": 2.038, "failures": [], "structure_from_the_learned_potential": {"cubic_cell_side_angstrom": 13.773, "positions_angstrom": {"As": [[10.689, 6.328, 0.672], [8.561, 13.553, 13.6], [0.985, 4.047, 0.002], [8.606, 2.871, 7.484], [7.512, 0.469, 10.656], [12.784, 6.864, 13.168], [10.497, 9.257, 2.634], [0.71, 10.96, 6.263], [8.285, 9.375, 8.751], [2.059, 2.237, 11.226], [5.289, 7.95, 12.146], [3.269, 9.364, 4.776], [1.062, 3.533, 8.253], [11.54, 3.092, 2.896], [12.296, 5.366, 6.763], [2.462, 6.701, 12.079], [4.97, 5.267, 5.89], [10.095, 7.512, 11.167], [2.289, 10.774, 0.863], [7.096, 6.124, 12.42], [1.397, 3.484, 3.792], [6.926, 12.175, 6.961], [12.848, 10.863, 9.343], [4.408, 3.965, 12.777], [1.433, 6.772, 5.115], [11.729, 0.573, 4.927], [10.122, 7.504, 6.386], [9.599, 12.33, 3.039], [5.146, 3.166, 8.321], [6.418, 9.345, 2.941], [5.971, 1.699, 1.312], [1.382, 8.705, 9.711], [9.831, 1.177, 9.919], [7.353, 1.066, 4.087], [12.424, 11.605, 0.985], [11.441, 12.684, 11.595], [13.693, 0.432, 9.343], [4.846, 10.322, 8.503], [11.545, 3.483, 12.279], [5.217, 11.929, 0.865], [1.356, 0.051, 4.905], [7.427, 6.671, 4.567]], "S": [[7.824, 1.686, 12.576], [13.169, 4.538, 3.64], [6.008, 9.79, 0.772], [5.208, 1.389, 3.488], [6.399, 9.665, 10.003], [10.493, 6.005, 8.052], [12.323, 7.464, 5.847], [4.154, 1.817, 11.995], [6.137, 4.347, 11.395], [1.376, 8.582, 3.757], [2.928, 7.842, 6.479], [12.462, 11.432, 7.196], [12.893, 8.605, 9.386], [3.913, 3.328, 6.395], [9.564, 7.969, 13.341], [0.196, 11.965, 4.267], [9.72, 9.655, 10.473], [2.177, 0.726, 9.537], [3.909, 7.1, 13.763], [13.061, 2.649, 9.395], [12.092, 10.798, 12.675], [1.358, 10.969, 9.409], [4.098, 7.0, 10.492], [12.867, 2.843, 0.242], [12.619, 9.511, 1.849], [0.763, 12.434, 0.881], [4.612, 8.077, 3.498], [7.491, 7.418, 2.4], [5.465, 3.869, 1.025], [6.535, 4.608, 4.339], [2.166, 12.677, 6.685], [8.767, 11.521, 8.128], [12.525, 1.052, 2.837], [9.876, 4.507, 13.401], [10.564, 2.523, 4.922], [10.786, 0.232, 13.335], [1.549, 8.805, 11.959], [8.085, 2.031, 2.155], [3.648, 11.682, 13.03], [13.452, 13.75, 11.551], [2.708, 5.375, 3.796], [9.033, 3.274, 9.706], [7.4, 12.57, 3.57], [1.951, 2.871, 1.686], [8.134, 6.574, 10.476], [0.253, 5.671, 8.209], [6.029, 10.085, 6.541], [2.449, 4.115, 9.952], [12.761, 5.26, 11.584], [5.316, 12.548, 8.533], [9.802, 0.904, 7.659], [13.562, 1.23, 6.104], [6.691, 1.661, 7.537], [10.299, 10.666, 4.439], [8.029, 12.316, 11.775], [3.63, 11.744, 2.487], [6.238, 5.092, 7.856], [0.586, 6.112, 0.872], [9.611, 6.108, 4.656], [9.307, 10.784, 1.4]]}}, "structure_relaxed_by_dft": {"cubic_cell_side_angstrom": 13.828, "positions_angstrom": {"As": [[10.662, 6.016, 0.891], [8.207, 13.709, 13.602], [0.874, 4.127, 13.775], [8.748, 2.921, 7.499], [7.152, 0.507, 10.597], [12.629, 6.874, 13.359], [10.682, 9.31, 2.6], [0.677, 11.039, 6.32], [8.609, 9.501, 9.257], [2.007, 2.307, 11.368], [5.152, 8.344, 11.989], [3.376, 9.301, 4.812], [1.263, 3.425, 8.301], [11.545, 3.023, 2.913], [12.594, 5.193, 6.775], [2.34, 6.863, 11.961], [4.968, 5.26, 5.987], [9.926, 7.689, 11.67], [2.264, 10.723, 0.765], [6.737, 6.403, 12.506], [1.279, 3.53, 3.711], [8.387, 11.972, 6.69], [12.645, 11.205, 9.261], [4.204, 4.085, 13.101], [1.333, 6.892, 5.054], [11.937, 0.501, 4.898], [10.223, 7.152, 6.807], [9.723, 12.392, 2.934], [5.373, 3.041, 8.252], [6.369, 9.324, 3.014], [5.936, 1.824, 1.394], [0.747, 8.693, 9.736], [9.485, 1.252, 10.127], [7.569, 1.077, 3.998], [12.561, 11.701, 0.917], [11.26, 12.87, 11.734], [13.613, 0.541, 9.526], [5.831, 10.084, 7.195], [11.498, 3.488, 12.318], [5.303, 11.69, 0.746], [1.537, 0.05, 5.056], [7.5, 6.63, 4.886]], "S": [[7.657, 1.793, 12.448], [13.143, 4.605, 3.463], [6.165, 9.53, 0.755], [5.379, 1.471, 3.606], [6.34, 9.652, 9.374], [10.9, 5.568, 8.281], [12.37, 7.354, 6.053], [4.027, 1.91, 12.342], [5.687, 4.691, 11.5], [1.458, 8.739, 3.72], [2.821, 7.828, 6.492], [12.447, 11.669, 7.065], [12.306, 8.962, 9.445], [3.911, 3.322, 6.491], [9.426, 7.739, 0.066], [0.381, 12.091, 4.27], [9.019, 9.766, 11.463], [2.052, 0.647, 9.8], [3.757, 7.501, 13.607], [13.172, 2.791, 9.412], [12.125, 10.977, 12.644], [1.098, 10.918, 9.345], [3.824, 7.498, 10.34], [12.815, 2.906, 0.263], [12.801, 9.609, 1.743], [0.86, 12.49, 0.78], [4.707, 7.907, 3.615], [7.801, 7.565, 2.824], [5.488, 4.002, 1.153], [6.524, 4.65, 4.409], [2.153, 12.696, 6.894], [9.265, 11.635, 8.79], [12.707, 1.085, 2.815], [9.779, 4.405, 13.41], [10.686, 2.388, 4.969], [10.503, 0.129, 13.594], [1.005, 8.763, 11.977], [8.136, 2.087, 2.003], [3.709, 11.483, 12.985], [13.157, 0.312, 11.736], [2.637, 5.392, 3.88], [8.5, 3.259, 9.764], [7.521, 12.628, 3.46], [1.934, 2.992, 1.59], [8.193, 6.518, 10.776], [0.616, 5.594, 8.037], [7.863, 9.798, 6.19], [2.651, 4.032, 10.002], [12.662, 5.354, 11.687], [6.176, 12.326, 7.191], [10.027, 1.059, 7.892], [13.703, 1.263, 6.115], [6.854, 1.707, 7.099], [10.602, 10.814, 4.347], [7.545, 12.454, 11.823], [3.707, 11.542, 2.382], [6.288, 5.085, 7.92], [0.593, 6.234, 0.804], [9.602, 5.852, 5.026], [9.432, 10.763, 1.373]]}}, "run_times": ["melt and quench on a learned NEP in LAMMPS, and an anneal on PET-MAD-S 1.6, 6 runs (98 to 102 atoms): 1,375 to 1,909 s each on 4 vCPUs (AMD EPYC).", "r²SCAN+rVV10 relaxation in VASP, 6 runs (98 to 102 atoms): 289 to 2,028 s each on 16 vCPUs (AMD EPYC, Intel Xeon).", "r²SCAN response to a field in VASP, 3 runs (98 to 102 atoms): 1,250 to 2,614 s each on 16 vCPUs (AMD EPYC).", "r²SCAN+rVV10 force constants in VASP, 3 runs (98 to 102 atoms): 585 to 1,014 s each on 16 vCPUs (AMD EPYC).", "r²SCAN+rVV10 elastic constants in VASP, 6 runs (98 to 102 atoms): 643 to 1,261 s each on 16 vCPUs (AMD EPYC, Intel Xeon).", "HSE06 levels in VASP, 4 runs (98 to 102 atoms): 165 to 289 s each on 16 vCPUs (AMD EPYC, Intel Xeon).", "r²SCAN optical spectrum in VASP, 4 runs (98 to 102 atoms): 806 to 880 s each on 16 vCPUs (AMD EPYC).", "r²SCAN response to a field in VASP, with no result: 110 s on 16 vCPUs (AMD EPYC)."]}